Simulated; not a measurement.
{"formula": "Bi3InS6", "space_group": "R3m", "property": "band gap", "method": {"name": "HSE06, without phonons or spin–orbit coupling, but for the values that name the coupling", "program": "dft", "known_error": "In our tests on 56 compounds of Tl, Pb or Bi, HSE06 without spin–orbit coupling missed the measured gap by 0.5 eV on average, and was usually too wide."}, "notes": ["The change that spin–orbit coupling makes to the gap is from HSE06 made self-consistent with it.", "The gap with the coupling is the one to compare with measurement.", "In our tests on 16 gaps under 4 eV, HSE06 with the coupling was 0.2 eV narrower than measured on average, and it can be 1 eV narrower in an ionic crystal.", "Coordinates of k are in the reciprocal axes of the conventional cell.", "The remaining notes are on the crystal's structure and ground state.", "The ground state's two gaps alone don't show whether spin–orbit coupling has inverted the bands."], "caution": "The crystal's structure or ground state is in some doubt; see the notes after the results.", "values": {"band_gap_eV": 1.46, "gap_type": "direct", "valence_top_at": "zone-boundary point k = (0, 0, 1.5)", "conduction_bottom_at": "zone-boundary point k = (0, 0, 1.5)", "least_direct_gap_eV": 1.46, "band_gap_with_spin_orbit_eV": 0.82, "least_direct_gap_with_spin_orbit_eV": 0.82}, "structure": {"cell": {"a": 3.96, "c": 55.662}, "sites": [["Bi", "3a", 0, 0, 0], ["Bi", "3a", 0, 0, 0.103], ["Bi", "3a", 0, 0, 0.5041], ["In", "3a", 0, 0, 0.6022], ["S", "3a", 0, 0, 0.197], ["S", "3a", 0, 0, 0.2993], ["S", "3a", 0, 0, 0.41], ["S", "3a", 0, 0, 0.6927], ["S", "3a", 0, 0, 0.8034], ["S", "3a", 0, 0, 0.915]], "relaxed_in": "r²SCAN+rVV10", "starting_structure": "a calculated one, made by putting other elements into a structure from the Materials Project or the Crystallography Open Database and relaxing it with the learned potential PET-OMat"}, "ground_state": {"method": "r²SCAN+rVV10", "program": "dft", "energy_above_hull_meV_per_atom": 42, "band_gap_eV": 1.16, "band_gap_with_spin_orbit_eV": 0.57, "magnetic_order": "none"}, "notes_on_the_results": {"notes": ["The remaining notes are on the crystal's structure and ground state.", "The crystal's relaxation moved far from the starting structure."]}, "run_times": {"this_property": ["HSE06 single point with band energies (10 atoms, 64 k-points, bands at 4 k-points): 58 s on 16 vCPUs (AMD EPYC).", "HSE06+SOC single point with band energies (10 atoms, 64 k-points, bands at 2 k-points): 5.0 min on 32 vCPUs (Intel Xeon).", "Together these used 3.0 vCPU-hours."]}}